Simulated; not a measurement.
{"formula": "La3Co2Sn7", "space_group": "Cmmm", "property": "phonon-limited electrical resistivity", "method": {"name": "An attempt at harmonic phonons and their coupling to each spin's electrons by linear response in PBEsol, without spin–orbit coupling", "program": "dft", "known_error": "It leaves out magnons and disorder of the spins, and in our tests it gave 0.24 to 0.79 times the measured resistivities of seven magnets that are ordered at 300 K, and Fe's current a polarisation of 21%, against 77% measured in a film (arXiv:2412.20531)."}, "notes": ["It's in PBEsol since we don't run r²SCAN's linear response on magnets.", "The remaining notes are on the crystal's structure and ground state.", "r²SCAN puts the magnetic metals Cr, Fe and Co too low in energy beside many of their compounds, so one that has been made can seem unstable, most of all where that element is among its competing phases."], "caution": "The crystal's structure or ground state is in some doubt; see the notes after the results.", "values": {"resistivity_300K_microohm_cm": null}, "structure": {"cell": {"a": 4.62, "b": 27.691, "c": 4.639}, "sites": [["La", "2a", 0, 0, 0], ["La", "4j", 0, 0.3152, 0.5], ["Co", "4i", 0, 0.1271, 0], ["Sn", "2c", 0.5, 0, 0.5], ["Sn", "4i", 0, 0.2174, 0], ["Sn", "4i", 0, 0.4094, 0], ["Sn", "4j", 0, 0.0907, 0.5]], "relaxed_in": "r²SCAN", "starting_structure": "a measured one from the Crystallography Open Database"}, "ground_state": {"method": "r²SCAN", "program": "dft", "energy_above_hull_meV_per_atom": 4, "magnetic_order": "ferromagnetic"}, "notes_on_the_results": {"notes": ["No value is given. PBEsol loses its moments, so the response would be of another state than the ground state's. Either state may be the real one.", "The remaining notes are on the crystal's structure and ground state.", "DFT often gives a metal weak moments that the real one lacks, so this one's may not be real."]}, "run_times": {"this_property": ["PBEsol single point, 2 runs (12 atoms): 19 s (30 k-points, spin-polarised) and 44 s (324 k-points) on 4 vCPUs (Intel Xeon).", "PBEsol single point (12 atoms, 324 k-points, spin-polarised): 27 s on 16 vCPUs (Intel Xeon).", "PBEsol relaxation (12 atoms, 120 k-points, 5 steps): 26 s on 16 vCPUs (Intel Xeon).", "Together these used 18 vCPU-minutes."]}}